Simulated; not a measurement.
{"series": "Ga on the Si site of amorphous Si₃N₄ in a stack of Si₃N₄ on the polar faces of Al₀.₂₅Ga₀.₇₅N, by its depth at interface 2, the N face, (000-1), of Al₀.₂₅Ga₀.₇₅N under Si₃N₄", "what_changes": "its depth, and with it the local bonds and strain, and the potential of any built-in field, which in a glass is an accident of this small cell", "about": "These values are gathered from the members' own records, and the series may have further members that aren't given here. A pair of members is compared in the methods that have both. The methods disagree on it if two put it in opposite orders, each by more than any stated margin, and it's otherwise too close to tell if one is within that margin. Signs are counted likewise. A percentage is null where the mean size is within the margin. Agreement between methods doesn't show that they're right.", "quantities": [{"quantity": "the level 0/−1, in eV over the valence edge of Al₀.₂₅Ga₀.₇₅N", "methods_and_checks": ["Plane-wave PAW DFT, with waves that fade out about a cutoff of 510 eV and end at 561, the one k-point (¼, ¼, ¼) and 0.01 eV of Gaussian smearing. The meta-GGA r²SCAN and the screened hybrid HSE06 each relaxed all the atoms, at a fixed lattice. Each cell is a periodic stack of 200 to 350 atoms or so, and a charge's images are corrected for in a model of layered dielectrics. Each charge has the lowest form that a search found near that site with the charge kept at the defect. Where a level lies outside the stack's gap, one of its charges is only metastable, and may lie several eV over a form that gives its carrier to the bands. A layer's band edges are calculated apart, in the same functional on a k-mesh, and lined up by the potential at its inner atoms. They are the bulk material's, and lack a thin layer's confinement, though a monolayer's are those of the lone sheet. A crystal's have r²SCAN's shift from spin–orbit coupling, which nothing else has, and a glass's lie in the tails of its bands. Against 10 measured levels of dangling bonds at Si and SiC under SiO₂, HSE06 was 0.58 eV off on average (28% of the gap). That failed our check, as it did no better between like cases than predicting no change. On Si its +1/0 levels were on average 0.31 eV too low (28%), and its 0/−1 levels 0.13 eV too high (12%). On SiC those of a C adatom over a second-layer C, which may not be the measured centre, were 2.01 eV too high (62%). On the hollow site, which was tried afterwards, its +1/0 level was 0.43 eV too low (13%), and its 0/−1 level 0.92 eV too high (28%). Against 46 measured levels of main-group defects in bulk crystals, placed in the middle of such stacks' channels, HSE06 gave a value for 43, and was 0.13 eV off on average (7% of the gap). That missed our marks, but beat predicting no change between like cases. Against 24 measured levels of transition metals placed likewise, HSE06 was 0.18 eV off on average (13% of the gap). That passed our check. Against 9 measured levels in insulators, which are less surely assigned, HSE06 gave a value for 7, and was 0.54 eV off on average (8% of the insulator's calculated gap), mostly too low. That missed our marks, but beat predicting no change between like cases. Against 36 measured valence offsets at insulators, HSE06 was 0.73 eV off on average (36% of their size), mostly too low. That missed our marks, but beat predicting no change between like cases. HSE06's isotropic hyperfine couplings were a median of 22% from 9 measured ones. That missed our marks, but beat predicting no change between like cases."], "members": [{"member": "5.0 Å into the amorphous Si₃N₄ from interface 2, the N face, (000-1), of Al₀.₂₅Ga₀.₇₅N under Si₃N₄ (at Si228, which was bonded to four N)", "HSE06": 2.33, "HISS": 2.72, "TASK": 1.93, "r²SCAN": 1.82}, {"member": "0.8 Å into the amorphous Si₃N₄ from interface 2, the N face, (000-1), of Al₀.₂₅Ga₀.₇₅N under Si₃N₄ (at Si192, which was bonded to four N)", "HSE06": 1.03, "HISS": 1.44, "TASK": 0.57}], "agreement": {"margin": 0.05, "HISS against HSE06": {"on_each_member's_sign": {"agree": 2, "disagree": 0}, "on_each_pair's_order": {"agree": 1, "disagree": 0}, "mean_difference": 0.4, "mean_absolute_difference_as_percent_of_the_mean_size": 23.8, "mean_absolute_difference_in_changes_between_members_as_percent_of_their_mean_size": 1.5}, "TASK against HSE06": {"on_each_member's_sign": {"agree": 2, "disagree": 0}, "on_each_pair's_order": {"agree": 1, "disagree": 0}, "mean_difference": -0.43, "mean_absolute_difference_as_percent_of_the_mean_size": 25.6, "mean_absolute_difference_in_changes_between_members_as_percent_of_their_mean_size": 4.6}}}, {"quantity": "the formation energy of charge 0, in eV, with atoms exchanged with their elements", "methods_and_checks": ["Plane-wave PAW DFT, with waves that fade out about a cutoff of 510 eV and end at 561, the one k-point (¼, ¼, ¼) and 0.01 eV of Gaussian smearing. The meta-GGA r²SCAN and the screened hybrid HSE06 each relaxed all the atoms, at a fixed lattice. Each cell is a periodic stack of 200 to 350 atoms or so, and a charge's images are corrected for in a model of layered dielectrics. Each charge has the lowest form that a search found near that site with the charge kept at the defect. Where a level lies outside the stack's gap, one of its charges is only metastable, and may lie several eV over a form that gives its carrier to the bands. A layer's band edges are calculated apart, in the same functional on a k-mesh, and lined up by the potential at its inner atoms. They are the bulk material's, and lack a thin layer's confinement, though a monolayer's are those of the lone sheet. A crystal's have r²SCAN's shift from spin–orbit coupling, which nothing else has, and a glass's lie in the tails of its bands. Against 10 measured levels of dangling bonds at Si and SiC under SiO₂, HSE06 was 0.58 eV off on average (28% of the gap). That failed our check, as it did no better between like cases than predicting no change. On Si its +1/0 levels were on average 0.31 eV too low (28%), and its 0/−1 levels 0.13 eV too high (12%). On SiC those of a C adatom over a second-layer C, which may not be the measured centre, were 2.01 eV too high (62%). On the hollow site, which was tried afterwards, its +1/0 level was 0.43 eV too low (13%), and its 0/−1 level 0.92 eV too high (28%). Against 46 measured levels of main-group defects in bulk crystals, placed in the middle of such stacks' channels, HSE06 gave a value for 43, and was 0.13 eV off on average (7% of the gap). That missed our marks, but beat predicting no change between like cases. Against 24 measured levels of transition metals placed likewise, HSE06 was 0.18 eV off on average (13% of the gap). That passed our check. Against 9 measured levels in insulators, which are less surely assigned, HSE06 gave a value for 7, and was 0.54 eV off on average (8% of the insulator's calculated gap), mostly too low. That missed our marks, but beat predicting no change between like cases. Against 36 measured valence offsets at insulators, HSE06 was 0.73 eV off on average (36% of their size), mostly too low. That missed our marks, but beat predicting no change between like cases. HSE06's isotropic hyperfine couplings were a median of 22% from 9 measured ones. That missed our marks, but beat predicting no change between like cases."], "members": [{"member": "5.0 Å into the amorphous Si₃N₄ from interface 2, the N face, (000-1), of Al₀.₂₅Ga₀.₇₅N under Si₃N₄ (at Si228, which was bonded to four N)", "HSE06": 2.06, "HISS": 2.16, "r²SCAN": 1.97}, {"member": "0.8 Å into the amorphous Si₃N₄ from interface 2, the N face, (000-1), of Al₀.₂₅Ga₀.₇₅N under Si₃N₄ (at Si192, which was bonded to four N)", "HSE06": 3.47, "HISS": 3.48}], "agreement": {"margin": 0.05, "all methods": {"on_each_member's_sign": {"agree": 2, "disagree": 0}, "on_each_pair's_order": {"agree": 1, "disagree": 0}}, "HISS against HSE06": {"on_each_member's_sign": {"agree": 2, "disagree": 0}, "on_each_pair's_order": {"agree": 1, "disagree": 0}, "mean_difference": 0.055, "mean_absolute_difference_as_percent_of_the_mean_size": 2.0, "mean_absolute_difference_in_changes_between_members_as_percent_of_their_mean_size": 6.4}}}, {"quantity": "the formation energy of charge −1, in eV, with atoms exchanged with their elements and the Fermi level at the valence edge of Al₀.₂₅Ga₀.₇₅N", "methods_and_checks": ["Plane-wave PAW DFT, with waves that fade out about a cutoff of 510 eV and end at 561, the one k-point (¼, ¼, ¼) and 0.01 eV of Gaussian smearing. The meta-GGA r²SCAN and the screened hybrid HSE06 each relaxed all the atoms, at a fixed lattice. Each cell is a periodic stack of 200 to 350 atoms or so, and a charge's images are corrected for in a model of layered dielectrics. Each charge has the lowest form that a search found near that site with the charge kept at the defect. Where a level lies outside the stack's gap, one of its charges is only metastable, and may lie several eV over a form that gives its carrier to the bands. A layer's band edges are calculated apart, in the same functional on a k-mesh, and lined up by the potential at its inner atoms. They are the bulk material's, and lack a thin layer's confinement, though a monolayer's are those of the lone sheet. A crystal's have r²SCAN's shift from spin–orbit coupling, which nothing else has, and a glass's lie in the tails of its bands. Against 10 measured levels of dangling bonds at Si and SiC under SiO₂, HSE06 was 0.58 eV off on average (28% of the gap). That failed our check, as it did no better between like cases than predicting no change. On Si its +1/0 levels were on average 0.31 eV too low (28%), and its 0/−1 levels 0.13 eV too high (12%). On SiC those of a C adatom over a second-layer C, which may not be the measured centre, were 2.01 eV too high (62%). On the hollow site, which was tried afterwards, its +1/0 level was 0.43 eV too low (13%), and its 0/−1 level 0.92 eV too high (28%). Against 46 measured levels of main-group defects in bulk crystals, placed in the middle of such stacks' channels, HSE06 gave a value for 43, and was 0.13 eV off on average (7% of the gap). That missed our marks, but beat predicting no change between like cases. Against 24 measured levels of transition metals placed likewise, HSE06 was 0.18 eV off on average (13% of the gap). That passed our check. Against 9 measured levels in insulators, which are less surely assigned, HSE06 gave a value for 7, and was 0.54 eV off on average (8% of the insulator's calculated gap), mostly too low. That missed our marks, but beat predicting no change between like cases. Against 36 measured valence offsets at insulators, HSE06 was 0.73 eV off on average (36% of their size), mostly too low. That missed our marks, but beat predicting no change between like cases. HSE06's isotropic hyperfine couplings were a median of 22% from 9 measured ones. That missed our marks, but beat predicting no change between like cases."], "members": [{"member": "5.0 Å into the amorphous Si₃N₄ from interface 2, the N face, (000-1), of Al₀.₂₅Ga₀.₇₅N under Si₃N₄ (at Si228, which was bonded to four N)", "HSE06": 4.39, "HISS": 4.88, "r²SCAN": 3.79}, {"member": "3.7 Å into the amorphous Si₃N₄ from interface 2, the N face, (000-1), of Al₀.₂₅Ga₀.₇₅N under Si₃N₄ (at Si227, which was bonded to four N)", "HSE06": 3.01, "HISS": 3.18, "r²SCAN": 2.51}, {"member": "0.8 Å into the amorphous Si₃N₄ from interface 2, the N face, (000-1), of Al₀.₂₅Ga₀.₇₅N under Si₃N₄ (at Si192, which was bonded to four N)", "HSE06": 4.49, "HISS": 4.92, "r²SCAN": 3.89}], "agreement": {"margin": 0.05, "all methods": {"on_each_member's_sign": {"agree": 3, "disagree": 0}, "on_each_pair's_order": {"agree": 2, "disagree": 0, "too_close_to_tell": 1}}, "HISS against HSE06": {"on_each_member's_sign": {"agree": 3, "disagree": 0}, "on_each_pair's_order": {"agree": 2, "disagree": 0, "too_close_to_tell": 1}, "mean_difference": 0.363, "mean_absolute_difference_as_percent_of_the_mean_size": 9.2, "mean_absolute_difference_in_changes_between_members_as_percent_of_their_mean_size": 21.6}, "r²SCAN against HSE06": {"on_each_member's_sign": {"agree": 3, "disagree": 0}, "on_each_pair's_order": {"agree": 3, "disagree": 0}, "mean_difference": -0.567, "mean_absolute_difference_as_percent_of_the_mean_size": 14.3, "mean_absolute_difference_in_changes_between_members_as_percent_of_their_mean_size": 6.8}}}]}